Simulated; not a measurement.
{"step": "Ta(NH2)I5* + H* → Ta(NH2)I4* + HI*", "face": "ε-TaN(10-11)", "about": "Part of a network of reactions for the thermal atomic layer deposition of TaN on itself. The slab was cut from the crystal at rev-vdW-DF2's lattice (a = 5.210, c = 2.913 Å), and is 9.2 Å thick, with its lowest 58% of atoms held and N outermost. In rev-vdW-DF2 it had the lowest surface energy of 12 endings with the film's own formula, of 4 low-index faces that aren't polar, each in its smallest cell. In rev-vdW-DF2's tests of this slab with Cl, CO and an adatom, a finer k-mesh than the energies' moved an energy of adsorption by up to 0.02 eV (0.7%), a wider cell (where the site was the same) by 0.006 eV (0.3%), and more held layers by 0.03 eV (1.1%), where the percentages are of those energies' mean size. Vibrations are taken on a rigid slab, so by the reduced mass the stretch of a bond to one of its N, other than H's, can be a quarter or more too low. The film is taken to be this form of the crystal, though it may grow in another, or be amorphous.", "method": "Plane-wave PAW DFT in our DFT code. rev-vdW-DF2 made the structures and vibrations, from starts that learned potentials proposed, and r²SCAN+rVV10, optB88-vdW and RPBE are single points on those structures. optB88-vdW is close kin to rev-vdW-DF2, so their agreement shows little, and RPBE has no dispersion, so it binds large fragments too weakly. A star marks what is adsorbed. Each fragment is alone in its cell on a clean face, where a film that grows is crowded and rough. Energies are electronic, with no zero-point energy unless they say so. The slab is Ta48N48, with its lowest 56 atoms held, in a cell of 1.12 nm² by 27.5 Å, with a dipole correction. Its k-mesh is 2×2 shifted for structures and 3×3 shifted for energies, which are extrapolated from a Gaussian smearing of 0.2 eV. Each energy had a search for lower electronic states. rev-vdW-DF2's also tested for a magnet, and the other methods have spin only where it found one. Reactants and products are each at their lowest found, and apart, from runs that aren't among those timed here.", "search": "The learned potential PET-MAD began 36 scans and 80 guesses with the bonds half made, and refined the lowest.", "known_errors": ["Against 9 binding energies of H, O and small molecules on Ru, Rh and Ir, derived from measurements, the mean absolute error was 0.33 eV (29% of the mean size) in rev-vdW-DF2, 0.49 (43%) in r²SCAN+rVV10, 0.33 (29%) in optB88-vdW and 0.29 (25%) in RPBE. In rev-vdW-DF2, all of them were too strong. RPBE's error is mostly that of NH₃ and two alkanes, which it binds too weakly or not at all. In rev-vdW-DF2, 7 differences between them of over 0.2 eV (0.61 on average) were 25% off, and 100% had the right sign. So rev-vdW-DF2 missed our pass mark (0.2 eV and 25%, with differences under 50% off and 85% right in sign). Trends between faces are barely tested. No measured case had a halogen, a precursor or a large ligand, or was on Mo or a compound.", "In all 26 whole reactions that were checked against tabulated enthalpies (of metal halides, carbonyls and RuO₄), all four methods put the way from the gaseous precursor to the film too far uphill, by a mean 1.6 to 1.9 eV a molecule (47% to 57% of the mean size). Their spread doesn't show this error, and how it's shared among the steps is unknown.", "A random 162 steps were searched again on PET-MAD alone, about three times as hard and from another seed. In rev-vdW-DF2 its top was over 0.1 eV lower (about 14% of a typical barrier) in 24, and that much higher in 11. Only 10 of the lower ones were converged saddles that lead to the products, and those were at most 0.5 eV lower.", "As a test of the program alone, VASP made r²SCAN+rVV10 single points on the same structures for 1099 steps of smaller fragments without spin. Its barriers differed from our DFT code's by a mean 0.004 eV (0.6% of their mean size), and by at most 0.03."], "outcome": "Its barrier is unknown, which doesn't show that the step is slow. The search with the potential found no path from these reactants to these products.", "reaction_energy_eV": {"rev-vdW-DF2": -1.22, "r²SCAN+rVV10": -1.05, "optB88-vdW": -1.1, "RPBE": -0.57, "range": "0.65 eV, 66% of their mean size (0.17 eV without RPBE)", "signs": "agree"}, "run_times": ["a search for a fragment's poses with the learned potential PET-MAD (105 atoms): 875 s on 16 vCPUs (AMD EPYC).", "a search for a step's saddles with the learned potential PET-MAD (106 atoms): 2,652 s on 16 vCPUs (Intel Xeon)."]}